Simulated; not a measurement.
{"formula": "KVOF4", "space_group": "P2_1/c", "property": "electric field gradients and quadrupole couplings", "method": {"name": "r²SCAN", "program": "dft", "known_error": "In our tests on 74 crystals, 83 quadrupole couplings of various elements lay typically 10% from the measured ones, and within 25% four times in five, though small ones can be far off."}, "notes": ["The gradients are for atoms at rest. Vzz is the tensor's principal value of largest size. A coupling is the size of eQVzz/h, for the isotope's tabulated quadrupole moment Q (Stone, IAEA, INDC(NDS)-0833, 2021). A site's number counts its element's sites in the structure's order.", "The remaining notes are on the crystal's structure and ground state.", "In a chromate or an alkali metal's vanadate, the gap in r²SCAN can be too wide, as four were by 15 to 23% in our tests."], "caution": "Some of these results are doubtful; see the notes after them.", "structure": {"cell": {"a": 5.516, "b": 13.474, "c": 5.453, "beta": 95.6}, "sites": [["K", "4e", 0.2284, 0.1196, 0.0134], ["V", "4e", 0.2924, 0.6452, 0.977], ["O", "4e", 0.2122, 0.5837, 0.2001], ["F", "4e", 0.0261, 0.7181, 0.8822], ["F", "4e", 0.2108, 0.5639, 0.7185], ["F", "4e", 0.396, 0.1078, 0.5322], ["F", "4e", 0.4226, 0.7434, 0.6424]], "relaxed_in": "r²SCAN", "starting_structure": "a calculated one from the Materials Project"}, "values": {"sites": {"K": {"Vzz_1e21_V_per_m2": -0.99, "asymmetry": 0.32, "isotope": "39K", "quadrupole_coupling_size_MHz": 1.44, "highest_NQR_line_MHz": 0.733}, "V": {"Vzz_1e21_V_per_m2": 1.73, "asymmetry": 0.59, "Vzz_axis": "at 73° to its shortest bond (to O)", "isotope": "51V", "quadrupole_coupling_size_MHz": 2.17, "highest_NQR_line_MHz": 0.448}, "O": {"Vzz_1e21_V_per_m2": 1.18, "asymmetry": 0.83, "isotope": "17O", "quadrupole_coupling_size_MHz": 0.732, "highest_NQR_line_MHz": 0.199}, "F1": {"Vzz_1e21_V_per_m2": 8.17, "asymmetry": 0.47}, "F2": {"Vzz_1e21_V_per_m2": 8.29, "asymmetry": 0.37}, "F3": {"Vzz_1e21_V_per_m2": 7.88, "asymmetry": 0.33}, "F4": {"Vzz_1e21_V_per_m2": 8.89, "asymmetry": 0.13}}}, "ground_state": {"method": "r²SCAN", "program": "dft", "energy_above_hull_meV_per_atom": 0, "magnetic_order": "none"}, "notes_on_the_results": {"notes": ["By Löwdin's projections, V's d orbitals hold 3.07 electrons, and dxy + dx²−y² − (dxz + dyz)/2 − dz² is +0.17, with z along the axis of Vzz. These counts move charge from anions to cations, so they compare only between sites with like neighbours, and to about 0.03 electron. A positive imbalance makes Vzz more positive, but uneven p orbitals, which aren't counted, often outweigh it.", "Where the asymmetry is near 1, Vzz's sign and axis say little."]}, "run_times": {"this_property": ["r²SCAN single point with electric field gradients (28 atoms, 100 k-points): 15 s on 16 vCPUs (AMD EPYC).", "r²SCAN single point (28 atoms, 100 k-points): 21 s on 16 vCPUs (AMD EPYC).", "Together these used 9.6 vCPU-minutes."]}}